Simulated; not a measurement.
{"formula": "MgZnSeS", "space_group": "R3m", "property": "point defect", "of": {"defect": "S on Se's site"}, "method": {"name": "r²SCAN supercell at one k-point, searched from several starting structures in PBEsol, corrected for its size, and set against HSE06's band edges", "program": "VASP 6.6.1, with our DFT code for the band edges and the permittivity, and pydefect 0.10.1 for the correction"}, "notes": ["Charges from +2 to −2 were calculated, in a supercell of 48 atoms whose images lie 10.6 Å apart. There, at one mean-value k-point, away from Γ, VASP relaxed 17 defect structures with PBEsol, and then, with r²SCAN, the best at each charge that the defect held. A relaxation stops, often at its first step in the second functional, once it is predicted to gain under 4 meV more in the first or 8 meV in the second, and that gain is counted. One that runs out of steps may have up to 50 meV left. The size correction (after Kumagai and Oba) uses a static permittivity of 7.6 to 7.9 by axis.", "An electron that might trap itself beside it wasn't sought. Only the nearest neighbours are listed, so longer bonds may be left out. HSE06 often makes so wide a gap too narrow, by a few tenths of an eV or, in the widest, by over 2 eV, so levels may lie further from one edge or both than is given, and one just inside the true gap may be missed. The edges' error also passes into the formation energies of charged states, and of those with a shallow or localised carrier.", "The remaining notes are on the crystal's structure and ground state.", "The gap in r²SCAN is typically 20 to 30% too narrow, by our tests."], "caution": "Some of these results are doubtful; see the notes after them.", "values": {"host_band_gap_eV": 3.02, "stable_charges": [0], "transition_levels": [], "formation_energy_with_fermi_level_at_valence_band_top_eV": {"0": 0.12}, "formation_energy_with_fermi_level_in_mid_gap_eV": 0.12, "growth_for_these_energies": {"favours_the_defect": "most", "chemical_potentials_from_elements_at_0_K_eV": {"S": -0.26, "Se": 0.0}, "in_equilibrium_with": ["the phases into which the crystal would decompose, in its place", "solid ZnSe from the Materials Project", "solid ZnS from the Materials Project"]}, "opposite_growth": {"chemical_potentials_from_elements_at_0_K_eV": {"S": -0.44, "Se": -0.03}, "in_equilibrium_with": ["the phases into which the crystal would decompose, in its place", "solid MgS from the Materials Project", "solid MgSe from the Materials Project"], "adds_to_formation_energy_eV": 0.15}}, "structure": {"cell": {"a": 4.011, "c": 19.619}, "sites": [["Mg", "3a", 0, 0, 0], ["Zn", "3a", 0, 0, 0.4923], ["Se", "3a", 0, 0, 0.8683], ["S", "3a", 0, 0, 0.3731]], "relaxed_in": "r²SCAN", "starting_structure": "a calculated one from the Alexandria database"}, "ground_state": {"method": "r²SCAN", "program": "our DFT code", "energy_above_hull_meV_per_atom": 26, "magnetic_order": "none"}, "notes_on_the_results": {"notes": ["Aligned by the mean electrostatic potential, HSE06's valence-band top lies 0.36 eV below r²SCAN's, and its conduction-band bottom 0.13 eV above r²SCAN's, whose gap is 2.53 eV with the supercell's settings. Unless it is said below, a deep level stays put while those edges move, so its depth changes by that edge's shift.", "The defect is neutral at every Fermi level, with no level in the gap.", "At a charge of 0, it has 3 Zn at 2.37 Å and 1 Mg at 2.49 Å, where Se had 3 Zn at 2.46 Å and 1 Mg at 2.58 Å.", "These energies put the crystal 26 meV per atom above its competing phases of other formulas, which is within the functional's error, so it is taken as level with them, which narrows the chemical potentials' range or fixes them.", "With the Fermi level at the valence-band top, the formation energy is 1.82 eV at a charge of +2. By these runs that charge is never stable, and in a larger cell the defect may not keep it."], "on_the_method": {"known_error": "This sort of defect wasn't checked systematically, but donors' levels deeper than 0.1 eV were 0.4 eV from measured ones on average, and anion vacancies' 0.6 eV; formation energies were 0.5 eV off for Schottky and Frenkel pairs, nearly all in halides, and a like calculation of neutral oxygen vacancies was 0.8 eV off."}}, "run_times": {"this_property": ["Our DFT code, r²SCAN single point (4 atoms, 108 k-points): 4 s on 4 vCPUs (AMD EPYC).", "Our DFT code, HSE06 single point (4 atoms, 108 k-points): 11 s on 16 vCPUs (AMD EPYC).", "Our DFT code, r²SCAN single point with band energies (4 atoms, 196 k-points, bands at 4 k-points): 5 s on 4 vCPUs (AMD EPYC).", "Our DFT code, r²SCAN DFPT Γ-point phonons, permittivity and Born charges with their ground state (4 atoms, 196 k-points, further k-points of its own for the field's response): 27 s on 4 vCPUs (AMD EPYC).", "pydefect, finite-size charge corrections, 15 runs: 2 to 3 s each on 4 vCPUs (AMD EPYC), summing to 33 s.", "Its runs, timed or not, include those on the perfect crystal, and any on an element, but not those behind its hull of competing phases."]}}